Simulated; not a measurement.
{"film": "borophosphosilicate glass with three B and two P to 14 Si", "gas": "H₂O", "bond": "P=O", "reaction": "P=O + H₂O → P(OH)–OH, an addition that leaves a single bond", "method": "Plane-wave PAW DFT in VASP 6.6.1, at Γ, in fixed periodic cells with one molecule and no spin. The learned potential PET-MAD, with D3(BJ), proposed paths from each bond's roomiest sides, chose the bonds that DFT repeats, and chose the optimiser's steps. r²SCAN+rVV10 converged every minimum and saddle on its own forces at 400 eV, and relaxed down both sides of each saddle. Vibrations, and the energies that an outcome or a doubt quotes, are also at those settings. The other energies are single points at those structures, at 600 eV and with harder PAW datasets for most non-metals, in r²SCAN+rVV10, r²SCAN, rev-vdW-DF2 and PBE0-D3(BJ), of which the last three may prefer other structures. The top and the products were also tried as a triplet and with opposed spins, in r²SCAN+rVV10.", "cells": "The film is modelled by 5 periodic cells, with no surface, which were chosen from 12 for a low energy and a wide gap. Each was built from chosen groups, with no dangling bond, by Wooten, Winer and Weaire's bond switching on our own rough springs, at a chosen 2.18 g/cm³, so its chemistry is assumed, and a deposited film has more defects. The learned potential PET-MAD-S 1.6 then relaxed each, with or without a brief anneal, and kept whichever of 40 or more local disturbances lowered it, and r²SCAN+rVV10 relaxed it to zero stress. This record uses 5 of them, with their atoms relaxed again in VASP.", "atoms_in_a_cell": {"Si": 28, "B": 6, "P": 4, "O": 75}, "check_against_measurements": "These reactions missed our check against the literature, which is thin, and covers only H₂O and H₂ at Si–O, Ge–O, Si–Si and Si–N. With zero-point energies, r²SCAN+rVV10's lowest energies of reaction were 0.5 to 1.6 eV under four measured enthalpies, in silica, a sodium silicate and amorphous silicon, with one sign right. That mean error of 1.1 eV, or 530% of their size, misses both our first mark of 35% and the looser 0.3 eV that replaced it. Looking afterwards, we found each measured value between our lowest and typical ones, so these quickly made cells' most strained bonds are probably weaker than those that such measurements see. Only two of three measured orders were right, as H₂ came out harder to free from silicon than from its nitride. Two barriers met their mark of 25% on average, which says little: H₂'s release from silicon was 36% too high, and SiO₂'s typical barrier for H₂O matched a value that a model only extrapolates from the growth of cracks.", "known_errors": "In 14 such reactions of small molecules, all four functionals put the top too low against CCSD(T), by 0.16 to 0.23 eV on average (12 to 18%). So their agreement doesn't bound the error, and a rate may be 10³ to 10⁴ times too high at 25 °C, though tunnelling would raise the true one. Their energies of reaction were 0.03 to 0.05 eV off (4 to 8%). At 26 bonds in films, none of them a sulphide or selenide, our second DFT code agreed in r²SCAN+rVV10 to about 0.01 eV (1 to 2%). So did a 2×2×2 mesh, but for In₂O₃ and silicon's Si–Si, where it was 0.05 to 0.08 eV higher (3 to 13%). The search can miss the molecule's lowest pose near a bond, which leaves a barrier too low. The rest is by the learned potential. In a cell twice as wide, tops moved by 0.05 eV on average (3%) and products by 0.08 eV (13%), mostly down. The choice of random bonds leaves a typical value unsure by about 0.2 eV (11% of a top, and 27% of an energy of reaction), and a lowest value depends on these cells' few most strained bonds. In eight cases of silicon's compounds with no metal, a search with twice the effort moved no lowest or median top or energy of reaction by over 0.07 eV (7% of their mean size).", "definitions": "The molecule H–Y splits across one of the film's bonds M–X, to give M–Y and X–H. Here M is P, X is O, and Y is the molecule's O. Energies over the free gas include the strain of making room in a cell of fixed volume, which a surface would spare, and which can outweigh the bonds' own energies in a dense film or for a large molecule. The molecule reacts alone, inside the film. A second molecule, a surface, a charge or a radical can lower the barrier greatly. Other reactions, as where H goes to an atom that isn't bonded to M, weren't searched, and may be easier or end lower. These products too may lie lower once they have moved further apart. The top is the path's highest saddle, and the barrier counts from the lowest minimum found before it, which is usually the intact molecule near the bond or bound to M. Its way through the film to that minimum isn't included, and may be the slower step. The potential also proposed other forms of the molecule and of the products near the path's two ends, and the ways between those and the path weren't followed. The energy of reaction is that of the products' lowest form found. Where the film relaxed lower once the gas was taken away, energies count from that. Rates are for one bond, by harmonic transition-state theory, with no tunnelling or back reaction. Only the molecule, M, X and X's own H vibrate, none more softly than 60 cm⁻¹. A prefactor goes with the barrier as given, and so holds the zero-point term. The rate at 1 bar is the rate once there times the chance that a molecule is there, in equilibrium with an ideal gas, and free energies have each gas at 1 bar. The film needn't last at these temperatures.", "search": "The cells have 20 such bonds. The potential searched 20 at random. At the random ones it found a saddle at 20. Those counts aren't DFT's. The additions with which this gas's paths at P–O begin were tried too. The run times include the searches at P–O, for this gas and for like ones, and count these tries among those from other gases' saddles. A bond's products may be those of another path there, with Y on another side of P.", "summary_eV": {"the lowest top over the free gas": {"r²SCAN+rVV10": 0.24, "r²SCAN": 0.48, "rev-vdW-DF2": 0.43, "PBE0-D3(BJ)": 0.34, "note": "M and X stay bonded."}, "the barrier at the bond with the lowest top": {"r²SCAN+rVV10": 0.97, "r²SCAN": 1.0, "rev-vdW-DF2": 0.97, "PBE0-D3(BJ)": 1.04, "note": "M and X stay bonded."}, "the lowest energy of reaction": {"r²SCAN": 0.1, "rev-vdW-DF2": 0.05, "PBE0-D3(BJ)": -0.01, "note": "It leaves out lower products in which X has left M. M and X stay bonded."}, "a typical top over the free gas": {"r²SCAN+rVV10": 0.69, "r²SCAN": 0.89, "rev-vdW-DF2": 0.72, "PBE0-D3(BJ)": 0.8, "note": "It's over 3 bonds. M and X stay bonded at 3 of them. A doubt at one of them: The path's own end is only 0.03 eV under its top, so the way on to the products' lowest form may pass higher. A doubt at one of them: The path's stretches weren't all joined by saddles' own descents, so it may have a further hump."}, "a typical barrier": {"r²SCAN+rVV10": 1.09, "r²SCAN": 1.11, "rev-vdW-DF2": 1.01, "PBE0-D3(BJ)": 1.13, "note": "It's over 3 bonds. M and X stay bonded at 3 of them. A doubt at one of them: The path's own end is only 0.03 eV under its top, so the way on to the products' lowest form may pass higher. A doubt at one of them: The path's stretches weren't all joined by saddles' own descents, so it may have a further hump."}, "a typical energy of reaction": {"r²SCAN+rVV10": -0.02, "r²SCAN": 0.19, "rev-vdW-DF2": 0.07, "PBE0-D3(BJ)": 0.08, "note": "It's over 3 bonds. M and X stay bonded at 3 of them."}}, "methods_agree_on": {"the sign of the lowest energy of reaction": false, "the sign of a typical energy of reaction": false, "the order of the bonds' tops": true, "the order of their energies of reaction": false}, "bonds": [{"cell": 2, "atoms_M_and_X": [35, 110], "chosen_for": "being typical", "outcome": "The path has 2 saddles. With the rest of the film held, the reacting atoms have no unstable vibration at the top, so their softest stands in for it, and any rate is rougher. The products' lowest form is 0.64 eV under the path's own end. M and X stay bonded in the products.", "over_the_free_gas_and_the_bare_film_eV": {"before the top": {"r²SCAN+rVV10": -0.62, "r²SCAN": -0.44, "rev-vdW-DF2": -0.52, "PBE0-D3(BJ)": -0.54}, "top": {"r²SCAN+rVV10": 0.57, "r²SCAN": 0.77, "rev-vdW-DF2": 0.61, "PBE0-D3(BJ)": 0.66}, "products": {"r²SCAN+rVV10": -0.06, "r²SCAN": 0.15, "rev-vdW-DF2": -0.01, "PBE0-D3(BJ)": 0.05}}, "barrier_eV": {"r²SCAN+rVV10": 1.19, "r²SCAN": 1.21, "rev-vdW-DF2": 1.12, "PBE0-D3(BJ)": 1.2}, "r²SCAN+rVV10": {"zero-point_energies_to_add_eV": {"before the top": 0.08, "top": 0.12, "products": 0.15}, "each_step's_start,_saddle_and_end_over_the_path's_start,_at_the_search's_settings,_eV": [[0.0, 0.97, 0.95], [0.95, 1.2, 1.17]], "bare_film": {"M's_neighbours_Å": "O 1.45, O 1.57, O 1.57, O 1.58", "X's_neighbours_Å": "P 1.45", "distances_Å": {"M–X": 1.45}, "Bader_charges": {"M": 3.76, "X": -1.46}, "gap_at_Γ_eV": {"r²SCAN+rVV10": 5.71, "PBE0-D3(BJ)": 7.73}}, "before the top": {"distances_Å": {"M–X": 1.46, "M–Y": 3.43, "Y–H": 0.98, "X–H": 1.89}, "Bader_charges": {"M": 3.77, "X": -1.47, "Y": -1.26, "H": 0.64}, "Y's_neighbours_Å": "H 0.97, H 0.98", "gap_at_Γ_eV": {"r²SCAN+rVV10": 5.25, "PBE0-D3(BJ)": 7.39}}, "top": {"distances_Å": {"M–X": 1.58, "M–Y": 1.8, "Y–H": 2.09, "X–H": 0.97}, "Bader_charges": {"M": 3.77, "X": -1.38, "Y": -1.37, "H": 0.66}, "gap_at_Γ_eV": {"r²SCAN+rVV10": 5.77, "PBE0-D3(BJ)": 7.79}}, "products": {"distances_Å": {"M–X": 1.62, "M–Y": 1.63, "Y–H": 1.99, "X–H": 0.97}, "Bader_charges": {"M": 3.76, "X": -1.38, "Y": -1.44, "H": 0.65}, "Y's_neighbours_Å": "H 0.99, P 1.63", "gap_at_Γ_eV": {"r²SCAN+rVV10": 5.71, "PBE0-D3(BJ)": 7.8}}, "atoms_about_M_at_the_top_Å": "P(M) 0.00 0.00 0.00; O 0.58 -1.40 -0.41; O(X) -1.23 0.05 0.99; O 0.87 1.27 -0.38; O -0.98 0.18 -1.30; O(Y) 1.10 -0.07 1.43; H(H) -0.93 0.03 1.92; H 1.46 -0.96 1.57; Si 2.36 1.42 0.37; O 3.39 0.18 0.07; O 2.47 2.06 1.84; O 0.41 2.08 3.46; O -4.00 0.82 0.91; O -1.82 0.81 4.04", "rates": {"25 °C": {"log10_prefactor_per_s": 10.8, "log10_rate_once_there_per_s": -9.3, "log10_rate_at_1_bar_per_s": -9.3, "its_range_over_the_methods": [-10.4, -8.3], "free_energy_of_reaction_eV": 0.54}, "400 °C": {"log10_prefactor_per_s": 10.8, "log10_rate_once_there_per_s": 1.9, "log10_rate_at_1_bar_per_s": -0.7, "its_range_over_the_methods": [-2.2, -0.7], "free_energy_of_reaction_eV": 1.19}, "900 °C": {"log10_prefactor_per_s": 10.8, "log10_rate_once_there_per_s": 5.7, "log10_rate_at_1_bar_per_s": 1.6, "its_range_over_the_methods": [0.7, 1.6], "free_energy_of_reaction_eV": 2.03}}}, "doubts": ["Some of these results are doubtful; see the notes after them."], "notes_on_the_results": {"doubts": ["The path's own end is only 0.03 eV under its top, so the way on to the products' lowest form may pass higher."]}}, {"cell": 3, "atoms_M_and_X": [35, 110], "chosen_for": "a low top", "outcome": "The path has 2 saddles. The molecule rests on another atom than M, and the barrier includes its move from there, where it may split more easily. With the rest of the film held, the reacting atoms have no unstable vibration at the top, so their softest stands in for it, and any rate is rougher. The products' lowest form is 0.09 eV under the path's own end. M and X stay bonded in the products.", "over_the_free_gas_and_the_bare_film_eV": {"before the top": {"r²SCAN+rVV10": -0.73, "r²SCAN": -0.52, "rev-vdW-DF2": -0.54, "PBE0-D3(BJ)": -0.7}, "top": {"r²SCAN+rVV10": 0.24, "r²SCAN": 0.48, "rev-vdW-DF2": 0.43, "PBE0-D3(BJ)": 0.34}, "products": {"r²SCAN+rVV10": -0.01, "r²SCAN": 0.22, "rev-vdW-DF2": 0.14, "PBE0-D3(BJ)": 0.1}}, "barrier_eV": {"r²SCAN+rVV10": 0.97, "r²SCAN": 1.0, "rev-vdW-DF2": 0.97, "PBE0-D3(BJ)": 1.04}, "r²SCAN+rVV10": {"zero-point_energies_to_add_eV": {"before the top": 0.15, "top": 0.13, "products": 0.14}, "each_step's_start,_saddle_and_end_over_the_path's_start,_at_the_search's_settings,_eV": [[0.0, 0.64, 0.59], [0.58, 0.99, 0.88]], "bare_film": {"M's_neighbours_Å": "O 1.45, O 1.56, O 1.56, O 1.58", "X's_neighbours_Å": "P 1.45", "distances_Å": {"M–X": 1.45}, "Bader_charges": {"M": 3.77, "X": -1.46}, "gap_at_Γ_eV": {"r²SCAN+rVV10": 5.61, "PBE0-D3(BJ)": 7.63}}, "before the top": {"distances_Å": {"M–X": 1.47, "M–Y": 3.26, "Y–H": 1.02, "X–H": 2.6}, "Bader_charges": {"M": 3.8, "X": -1.47, "Y": -1.41, "H": 0.69}, "Y's_neighbours_Å": "H 1.01, H 1.02, B 1.52", "other_bonds_changed": {"made": {"B–O(Y)": 1}}, "gap_at_Γ_eV": {"r²SCAN+rVV10": 5.8, "PBE0-D3(BJ)": 7.85}}, "top": {"distances_Å": {"M–X": 1.56, "M–Y": 1.78, "Y–H": 2.12, "X–H": 1.01}, "Bader_charges": {"M": 3.8, "X": -1.44, "Y": -1.34, "H": 0.7}, "gap_at_Γ_eV": {"r²SCAN+rVV10": 5.82, "PBE0-D3(BJ)": 7.87}}, "products": {"distances_Å": {"M–X": 1.67, "M–Y": 1.58, "Y–H": 3.17, "X–H": 0.97}, "Bader_charges": {"M": 3.8, "X": -1.38, "Y": -1.45, "H": 0.61}, "Y's_neighbours_Å": "H 1.00, P 1.58", "gap_at_Γ_eV": {"r²SCAN+rVV10": 5.41, "PBE0-D3(BJ)": 7.5}}, "atoms_about_M_at_the_top_Å": "P(M) 0.00 0.00 0.00; O(X) -0.80 0.81 1.06; O -0.22 0.16 -1.54; O 1.21 -0.98 0.27; O -1.08 -1.24 0.14; O(Y) 1.11 1.39 -0.09; H(H) -0.51 1.77 1.21; H 1.90 1.12 -0.59; B 0.97 3.10 -1.14; O -0.37 3.13 -1.52; O 3.29 0.14 1.31; O -0.49 3.29 1.46; O 1.88 2.66 -2.11; O -1.51 1.74 3.53; O 1.44 4.06 -0.26; P -1.64 4.21 1.42", "rates": {"25 °C": {"log10_prefactor_per_s": 13.1, "log10_rate_once_there_per_s": -3.4, "log10_rate_at_1_bar_per_s": -3.4, "its_range_over_the_methods": [-5.4, -3.4], "free_energy_of_reaction_eV": 0.59}, "400 °C": {"log10_prefactor_per_s": 13.2, "log10_rate_once_there_per_s": 5.9, "log10_rate_at_1_bar_per_s": 1.5, "its_range_over_the_methods": [-0.3, 1.5], "free_energy_of_reaction_eV": 1.23}, "900 °C": {"log10_prefactor_per_s": 13.2, "log10_rate_once_there_per_s": 9.1, "log10_rate_at_1_bar_per_s": 2.6, "its_range_over_the_methods": [1.6, 2.6], "free_energy_of_reaction_eV": 2.06}}}}, {"cell": 3, "atoms_M_and_X": [36, 111], "chosen_for": "a low top", "outcome": "The path has one saddle. M and X stay bonded in the products.", "over_the_free_gas_and_the_bare_film_eV": {"before the top": {"r²SCAN+rVV10": -0.22, "r²SCAN": 0.0, "rev-vdW-DF2": 0.0, "PBE0-D3(BJ)": -0.07}, "top": {"r²SCAN+rVV10": 0.33, "r²SCAN": 0.55, "rev-vdW-DF2": 0.49, "PBE0-D3(BJ)": 0.48}, "products": {"r²SCAN+rVV10": -0.1, "r²SCAN": 0.13, "rev-vdW-DF2": 0.05, "PBE0-D3(BJ)": -0.04}}, "barrier_eV": {"r²SCAN+rVV10": 0.55, "r²SCAN": 0.55, "rev-vdW-DF2": 0.48, "PBE0-D3(BJ)": 0.55}, "r²SCAN+rVV10": {"zero-point_energies_to_add_eV": {"before the top": 0.12, "top": 0.03, "products": 0.15}, "top's_imaginary_wavenumber_with_the_rest_of_the_film_held_per_cm": 619, "bare_film": {"M's_neighbours_Å": "O 1.46, O 1.56, O 1.57, O 1.58", "X's_neighbours_Å": "P 1.46", "distances_Å": {"M–X": 1.46}, "Bader_charges": {"M": 3.74, "X": -1.46}, "gap_at_Γ_eV": {"r²SCAN+rVV10": 5.61, "PBE0-D3(BJ)": 7.63}}, "before the top": {"distances_Å": {"M–X": 1.46, "M–Y": 2.76, "Y–H": 0.99, "X–H": 2.17}, "Bader_charges": {"M": 3.75, "X": -1.47, "Y": -1.31, "H": 0.68}, "Y's_neighbours_Å": "H 0.97, H 0.99", "gap_at_Γ_eV": {"r²SCAN+rVV10": 5.67, "PBE0-D3(BJ)": 7.73}}, "top": {"distances_Å": {"M–X": 1.52, "M–Y": 2.61, "Y–H": 1.31, "X–H": 1.16}, "Bader_charges": {"M": 3.78, "X": -1.45, "Y": -1.4, "H": 0.67}, "other_bonds_changed": {"made": {"Si–O(Y)": 1}}, "gap_at_Γ_eV": {"r²SCAN+rVV10": 5.32, "PBE0-D3(BJ)": 7.35}}, "products": {"distances_Å": {"M–X": 1.6, "M–Y": 1.78, "Y–H": 2.28, "X–H": 0.98}, "Bader_charges": {"M": 3.74, "X": -1.44, "Y": -1.44, "H": 0.69}, "Y's_neighbours_Å": "H 0.99, P 1.78, Si 1.99", "other_bonds_changed": {"made": {"Si–O(Y)": 1}}, "gap_at_Γ_eV": {"r²SCAN+rVV10": 5.51, "PBE0-D3(BJ)": 7.54}}, "atoms_about_M_at_the_top_Å": "P(M) 0.00 0.00 0.00; O(X) 1.17 -0.96 0.03; O 0.49 1.37 0.50; O -0.57 0.20 -1.42; O -1.11 -0.50 0.97; H(H) 0.75 -1.85 -0.57; B 1.79 1.37 1.11; O(Y) -0.23 -2.22 -1.36; Si -0.36 -0.95 -2.68; Si -1.29 -1.91 1.82; O 0.09 -2.71 1.96; O 2.81 0.15 -2.00; O 1.20 -1.22 -3.09; H -0.35 -3.14 -1.62; O -1.62 -1.78 -3.27; O 2.12 -3.53 -0.52", "rates": {"25 °C": {"log10_prefactor_per_s": 13.9, "log10_rate_once_there_per_s": 4.6, "log10_rate_at_1_bar_per_s": -1.2, "its_range_over_the_methods": [-5.0, -1.2], "free_energy_of_reaction_eV": 0.52}, "400 °C": {"log10_prefactor_per_s": 12.9, "log10_rate_once_there_per_s": 8.8, "log10_rate_at_1_bar_per_s": 1.8, "its_range_over_the_methods": [0.1, 1.8], "free_energy_of_reaction_eV": 1.19}, "900 °C": {"log10_prefactor_per_s": 12.6, "log10_rate_once_there_per_s": 10.3, "log10_rate_at_1_bar_per_s": 3.0, "its_range_over_the_methods": [2.0, 3.0], "free_energy_of_reaction_eV": 2.06}}}, "doubts": ["Some of these results are doubtful; see the notes after them."], "notes_on_the_results": {"doubts": ["The path's stretches weren't all joined by saddles' own descents, so it may have a further hump."]}}, {"cell": 4, "atoms_M_and_X": [36, 111], "chosen_for": "being typical", "outcome": "The path has one saddle. The molecule rests on another atom than M, and the barrier includes its move from there, where it may split more easily. With the rest of the film held, the reacting atoms have no unstable vibration at the top, so their softest stands in for it, and any rate is rougher. The products' lowest form is 0.06 eV under the path's own end. M and X stay bonded in the products.", "over_the_free_gas_and_the_bare_film_eV": {"before the top": {"r²SCAN+rVV10": -0.05, "r²SCAN": 0.2, "rev-vdW-DF2": 0.14, "PBE0-D3(BJ)": 0.07}, "top": {"r²SCAN+rVV10": 0.72, "r²SCAN": 0.96, "rev-vdW-DF2": 0.78, "PBE0-D3(BJ)": 0.9}, "products": {"r²SCAN+rVV10": -0.12, "r²SCAN": 0.1, "rev-vdW-DF2": 0.05, "PBE0-D3(BJ)": -0.01}}, "barrier_eV": {"r²SCAN+rVV10": 0.77, "r²SCAN": 0.76, "rev-vdW-DF2": 0.64, "PBE0-D3(BJ)": 0.83}, "r²SCAN+rVV10": {"zero-point_energies_to_add_eV": {"before the top": 0.14, "top": 0.11, "products": 0.15}, "bare_film": {"M's_neighbours_Å": "O 1.45, O 1.57, O 1.57, O 1.60", "X's_neighbours_Å": "P 1.45", "distances_Å": {"M–X": 1.45}, "Bader_charges": {"M": 3.74, "X": -1.45}, "gap_at_Γ_eV": {"r²SCAN+rVV10": 5.76, "PBE0-D3(BJ)": 7.77}}, "before the top": {"distances_Å": {"M–X": 1.46, "M–Y": 3.03, "Y–H": 1.0, "X–H": 1.67}, "Bader_charges": {"M": 3.76, "X": -1.46, "Y": -1.37, "H": 0.7}, "Y's_neighbours_Å": "H 0.97, H 1.00, Si 2.01", "other_bonds_changed": {"made": {"Si–O(Y)": 1, "B–O": 1}}, "gap_at_Γ_eV": {"r²SCAN+rVV10": 5.64, "PBE0-D3(BJ)": 7.65}}, "top": {"distances_Å": {"M–X": 1.55, "M–Y": 2.33, "Y–H": 1.96, "X–H": 0.98}, "Bader_charges": {"M": 3.74, "X": -1.42, "Y": -1.42, "H": 0.7}, "other_bonds_changed": {"made": {"Si–O(Y)": 1}}, "gap_at_Γ_eV": {"r²SCAN+rVV10": 5.64, "PBE0-D3(BJ)": 7.66}}, "products": {"distances_Å": {"M–X": 1.59, "M–Y": 1.63, "Y–H": 2.21, "X–H": 0.97}, "Bader_charges": {"M": 3.77, "X": -1.38, "Y": -1.42, "H": 0.65}, "Y's_neighbours_Å": "H 0.97, P 1.63", "gap_at_Γ_eV": {"r²SCAN+rVV10": 5.56, "PBE0-D3(BJ)": 7.55}}, "atoms_about_M_at_the_top_Å": "P(M) 0.00 0.00 0.00; O -0.78 -1.30 -0.13; O(X) 1.51 0.06 -0.33; O -0.40 0.93 1.18; O -0.54 0.81 -1.26; H(H) 2.04 -0.47 0.31; O(Y) 0.89 -1.65 1.38; P -2.08 1.09 -1.56; Si -0.09 -2.83 0.48; Si -0.10 2.60 1.27; H 0.84 -1.66 2.34; O 0.91 2.90 0.07; O 1.06 -3.17 -0.63; O 3.26 2.18 0.99; O 3.30 -0.76 2.24; O -0.11 -3.82 1.83; O -0.69 -2.06 3.67; O 3.89 -2.30 0.53; O 4.43 0.45 -1.23; B 3.81 -1.97 1.86", "rates": {"25 °C": {"log10_prefactor_per_s": 13.2, "log10_rate_once_there_per_s": 0.1, "log10_rate_at_1_bar_per_s": -9.2, "its_range_over_the_methods": [-13.1, -9.2], "free_energy_of_reaction_eV": 0.48}, "400 °C": {"log10_prefactor_per_s": 13.1, "log10_rate_once_there_per_s": 7.3, "log10_rate_at_1_bar_per_s": -1.7, "its_range_over_the_methods": [-3.4, -1.7], "free_energy_of_reaction_eV": 1.13}, "900 °C": {"log10_prefactor_per_s": 13.1, "log10_rate_once_there_per_s": 9.7, "log10_rate_at_1_bar_per_s": 1.0, "its_range_over_the_methods": [0.0, 1.0], "free_energy_of_reaction_eV": 1.96}}}, "doubts": ["Some of these results are doubtful; see the notes after them."], "notes_on_the_results": {"doubts": ["The path's stretches weren't all joined by saddles' own descents, so it may have a further hump."]}}, {"cell": 4, "atoms_M_and_X": [38, 113], "chosen_for": "being typical", "outcome": "The path has one saddle. The barrier counts from another minimum of the molecule's, which lies 0.05 eV under the path's start. With the rest of the film held, the reacting atoms have no unstable vibration at the top, so their softest stands in for it, and any rate is rougher. M and X stay bonded in the products.", "over_the_free_gas_and_the_bare_film_eV": {"before the top": {"r²SCAN+rVV10": -0.56, "r²SCAN": -0.4, "rev-vdW-DF2": -0.48, "PBE0-D3(BJ)": -0.51}, "top": {"r²SCAN+rVV10": 0.76, "r²SCAN": 0.95, "rev-vdW-DF2": 0.78, "PBE0-D3(BJ)": 0.86}, "products": {"r²SCAN+rVV10": 0.13, "r²SCAN": 0.32, "rev-vdW-DF2": 0.18, "PBE0-D3(BJ)": 0.2}}, "barrier_eV": {"r²SCAN+rVV10": 1.32, "r²SCAN": 1.35, "rev-vdW-DF2": 1.26, "PBE0-D3(BJ)": 1.36}, "r²SCAN+rVV10": {"zero-point_energies_to_add_eV": {"before the top": 0.07, "top": 0.12, "products": 0.14}, "bare_film": {"M's_neighbours_Å": "O 1.45, O 1.55, O 1.57, O 1.58", "X's_neighbours_Å": "P 1.45", "distances_Å": {"M–X": 1.45}, "Bader_charges": {"M": 3.75, "X": -1.46}, "gap_at_Γ_eV": {"r²SCAN+rVV10": 5.76, "PBE0-D3(BJ)": 7.77}}, "before the top": {"distances_Å": {"M–X": 1.45, "M–Y": 3.86, "Y–H": 0.98, "X–H": 5.28}, "Bader_charges": {"M": 3.75, "X": -1.46, "Y": -1.26, "H": 0.65}, "Y's_neighbours_Å": "H 0.97, H 0.98", "gap_at_Γ_eV": {"r²SCAN+rVV10": 4.9, "PBE0-D3(BJ)": 7.02}}, "top": {"distances_Å": {"M–X": 1.55, "M–Y": 2.27, "Y–H": 1.86, "X–H": 0.98}, "Bader_charges": {"M": 3.75, "X": -1.41, "Y": -1.39, "H": 0.69}, "other_bonds_changed": {"made": {"Si–O(Y)": 1}}, "gap_at_Γ_eV": {"r²SCAN+rVV10": 5.76, "PBE0-D3(BJ)": 7.78}}, "products": {"distances_Å": {"M–X": 1.59, "M–Y": 1.66, "Y–H": 2.08, "X–H": 0.97}, "Bader_charges": {"M": 3.78, "X": -1.4, "Y": -1.39, "H": 0.67}, "Y's_neighbours_Å": "H 0.97, P 1.66", "gap_at_Γ_eV": {"r²SCAN+rVV10": 5.79, "PBE0-D3(BJ)": 7.8}}, "atoms_about_M_at_the_top_Å": "P(M) 0.00 0.00 0.00; O -0.55 -0.35 -1.37; O -0.56 -1.11 0.90; O(X) -0.58 1.23 0.75; O 1.54 -0.26 0.16; H(H) -0.35 2.05 0.26; O(Y) 0.46 1.73 -1.38; Si -0.80 1.00 -2.46; P 2.26 -0.75 1.56; H 1.33 1.88 -1.79; Si -1.82 -2.11 1.05; O -1.89 2.10 -1.93; O 0.73 2.82 2.55; O 0.16 1.27 -3.74; O -1.71 3.51 2.04", "rates": {"25 °C": {"log10_prefactor_per_s": 10.5, "log10_rate_once_there_per_s": -11.8, "log10_rate_at_1_bar_per_s": -11.8, "its_range_over_the_methods": [-13.2, -11.0], "free_energy_of_reaction_eV": 0.72}, "400 °C": {"log10_prefactor_per_s": 10.4, "log10_rate_once_there_per_s": 0.6, "log10_rate_at_1_bar_per_s": -2.1, "its_range_over_the_methods": [-3.5, -2.1], "free_energy_of_reaction_eV": 1.34}, "900 °C": {"log10_prefactor_per_s": 10.4, "log10_rate_once_there_per_s": 4.7, "log10_rate_at_1_bar_per_s": 0.7, "its_range_over_the_methods": [-0.1, 0.7], "free_energy_of_reaction_eV": 2.14}}}}, {"cell": 5, "atoms_M_and_X": [37, 112], "chosen_for": "low products", "outcome": "The path has one saddle. The barrier counts from another minimum of the molecule's, which lies 1.33 eV under the path's start. The molecule rests on another atom than M, and the barrier includes its move from there, where it may split more easily. The products' lowest form is 1.74 eV under the path's own end. M and X are still bonded at the path's end, so any barrier to their parting isn't included.", "over_the_free_gas_and_the_bare_film_eV": {"before the top": {"r²SCAN+rVV10": -1.05, "r²SCAN": -0.84, "rev-vdW-DF2": -0.9, "PBE0-D3(BJ)": -1.0}, "top": {"r²SCAN+rVV10": 1.4, "r²SCAN": 1.61, "rev-vdW-DF2": 1.51, "PBE0-D3(BJ)": 1.52}}, "barrier_eV": {"r²SCAN+rVV10": 2.44, "r²SCAN": 2.45, "rev-vdW-DF2": 2.41, "PBE0-D3(BJ)": 2.53}, "r²SCAN+rVV10": {"zero-point_energies_to_add_eV": {"before the top": 0.15, "top": 0.03, "products": 0.14}, "top's_imaginary_wavenumber_with_the_rest_of_the_film_held_per_cm": 1113, "bare_film": {"M's_neighbours_Å": "O 1.46, O 1.55, O 1.58, O 1.58", "X's_neighbours_Å": "P 1.46", "distances_Å": {"M–X": 1.46}, "Bader_charges": {"M": 3.76, "X": -1.47}, "gap_at_Γ_eV": {"r²SCAN+rVV10": 5.77, "PBE0-D3(BJ)": 7.78}}, "before the top": {"distances_Å": {"M–X": 1.47, "M–Y": 3.62, "Y–H": 1.02, "X–H": 1.55}, "Bader_charges": {"M": 3.79, "X": -1.48, "Y": -1.37, "H": 0.68}, "Y's_neighbours_Å": "H 0.98, H 1.02, B 1.59", "other_bonds_changed": {"made": {"B–O(Y)": 1}}, "gap_at_Γ_eV": {"r²SCAN+rVV10": 5.58, "PBE0-D3(BJ)": 7.6}}, "top": {"distances_Å": {"M–X": 1.55, "M–Y": 1.91, "Y–H": 1.25, "X–H": 1.2}, "Bader_charges": {"M": 3.75, "X": -1.44, "Y": -1.32, "H": 0.63}, "gap_at_Γ_eV": {"r²SCAN+rVV10": 5.45, "PBE0-D3(BJ)": 7.47}}, "products": {"distances_Å": {"M–X": 3.19, "M–Y": 1.53, "Y–H": 2.95, "X–H": 0.97}, "Bader_charges": {"M": 3.8, "X": -1.47, "Y": -1.46, "H": 0.66}, "Y's_neighbours_Å": "H 1.04, P 1.53", "other_bonds_changed": {"made": {"B–O(X)": 2}}, "gap_at_Γ_eV": {"r²SCAN+rVV10": 5.76, "PBE0-D3(BJ)": 7.79}}, "rates": {"25 °C": {"log10_prefactor_per_s": 14.8, "log10_rate_once_there_per_s": -26.4, "log10_rate_at_1_bar_per_s": -26.4, "its_range_over_the_methods": [-27.9, -25.9]}, "400 °C": {"log10_prefactor_per_s": 14.0, "log10_rate_once_there_per_s": -4.3, "log10_rate_at_1_bar_per_s": -6.0, "its_range_over_the_methods": [-7.6, -6.0]}, "900 °C": {"log10_prefactor_per_s": 13.8, "log10_rate_once_there_per_s": 3.3, "log10_rate_at_1_bar_per_s": -1.4, "its_range_over_the_methods": [-2.3, -1.4]}}}}], "run_times": ["r²SCAN+rVV10 relaxation of the film alone, in VASP, 5 runs (113 atoms): 315 to 996 s each on 16 vCPUs (AMD EPYC, Intel Xeon).", "a search for the reaction's paths with the learned potential PET-MAD and D3(BJ), 20 runs (115 to 116 atoms): 719 to 12,263 s each on 8 vCPUs (AMD EPYC, Intel Xeon).", "a search from other gases' saddles with the learned potential PET-MAD and D3(BJ), 10 runs (116 atoms): 596 to 3,689 s each on 8 vCPUs (AMD EPYC, Intel Xeon).", "a search for the ways between a path's saddles with the learned potential PET-MAD and D3(BJ), 4 runs (116 atoms): 136 to 168 s each on 8 vCPUs (AMD EPYC, Intel Xeon).", "r²SCAN+rVV10 search for the saddle and its two sides, in VASP, with the learned potential PET-MAD choosing the steps, 6 runs (116 atoms): 1,774 to 3,723 s each on 16 vCPUs (AMD EPYC, Intel Xeon).", "r²SCAN+rVV10 relaxation of the products, in VASP, with the learned potential PET-MAD choosing the steps, 6 runs (116 atoms): 243 to 421 s each on 16 vCPUs (AMD EPYC, Intel Xeon).", "r²SCAN+rVV10 relaxation of the film once the gas is taken out, in VASP, with the learned potential PET-MAD choosing the steps, 6 runs (113 atoms): 268 to 998 s each on 16 vCPUs (AMD EPYC, Intel Xeon).", "single points in r²SCAN+rVV10, then rev-vdW-DF2, then r²SCAN, then PBE0-D3(BJ), in VASP, 23 runs (3 to 116 atoms): 158 to 1,684 s each on 16 vCPUs (AMD EPYC, Intel Xeon).", "r²SCAN+rVV10 vibrations of the reacting atoms, by finite differences, in VASP, 24 runs (113 to 116 atoms): 653 to 2,308 s each on 16 vCPUs (AMD EPYC, Intel Xeon).", "r²SCAN+rVV10 single points with no spin, opposed spins and as a triplet, in VASP, 12 runs (116 atoms): 956 to 3,077 s each on 16 vCPUs (AMD EPYC, Intel Xeon).", "r²SCAN+rVV10 relaxation and vibrations of the free gas, in VASP (3 atoms): 507 s on 16 vCPUs (Intel Xeon)."]}